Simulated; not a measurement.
{"material": "amorphous Ti₀.₈Al₀.₂O₁.₃₈N₀.₃₅ on GaN", "family": "amorphous insulators on GaN and silicon carbide", "design": {"channel": "GaN", "host": "Ti", "guest": "Al", "share": 0.2, "nitrogen": 0.2}, "what": "one periodic stack of amorphous Ti₀.₈Al₀.₂O₁.₃₈N₀.₃₅ and GaN(0001), with two interfaces", "formula": "Al9Ga120Ti36H18N137O69", "method": "Quenched from the melt with the learned potential PET-MAD, and partly relaxed in r²SCAN with the channel's inner planes held. The barriers use this stack's line-up, HSE06 edges for the channel, and dielectric-dependent PBE0 edges for the vibrating glass. The channel is two mirrored halves, whose backs are capped with hydrogen and face each other across a gap.", "check_against_measurements": {"summary": "Barriers for holes were compared with 18 photoemission values from three groups, mostly of simple oxides on GaN. A change of insulator within one group's values was 0.63 eV off, against 1.03 eV for predicting no change, but among the metal oxides alone it was hardly better than predicting no change. Barriers for electrons failed the same check (1.6 eV off, no better than no change), and oxynitrides, the interface's own dipole and the other properties are unchecked.", "properties": {"barrier for holes": {"bar": "missed, with an error in a change of 0.63 eV, where 0.5 was allowed and predicting no change gives 1.03", "least_change_taken_as_resolved": "0.65 eV"}}, "failed": {"barrier for electrons": "an error in a change of 1.63 eV, against a bar of 0.50 and 1.60 for predicting no change"}}, "known_limit": "Against 12 measured cases on GaN and SiC, ten of this method's conduction edges were within about 0.8 eV, as often high as low. MgO's was about 3 eV too low, and that of an oxide of Al and Ti 1.5 eV too high. So a change in the barrier for electrons between insulators was no better than predicting none.", "caveats": ["By our own rule, a cell is partly crystallised if its cations' strongest Bragg peak is over half a perfect crystal's. Glassy ones have 0.15 to 0.4 of it, and some lie between.", "The hybrid's gaps of these glasses can miss those of real films by about 2 eV either way. Silica's is 9.9 eV against a measured 8.9 (Afanas'ev and Stesmans, 2000), and MgO's barriers on GaN are 2.3 eV for holes and 0.1 for electrons, against a measured 1.2 and 2.8 (Supardan and colleagues, 2019)."], "why_null": "On GaN, this method put the conduction edge about 3 eV too low for MgO, and 1.5 eV too high for an oxide of Al and Ti, so it gives no barrier for electrons for insulators like those.", "against_photoemission": "This very pair wasn't compared. In the check's TiO₂ on GaN, the insulator's conduction edge over the channel's valence edge is 0.53 eV above one group's measured value, and the barrier for holes is 0.34 eV above one group's measured value. Nitrogen moves the valence edge, and this design may miss by another amount.", "quench_ps": 13.8, "partly_crystallised": false, "strongest_bragg_peak_of_the_cations": 0.197, "barriers_ev": {"electrons": null, "holes": 0.081}, "r2scan_gap_at_one_k_point_ev": 1.998, "largest_force_left_ev_angstrom": 0.09, "structure_from_learned_potential": {"lattice_angstrom": [[9.567, 5.524, 0.0], [-9.567, 5.524, 0.0], [0.0, 0.0, 46.156]], "sites_fractional": [["Ga", 0.0048, 0.5126, 0.6058], ["Ga", 0.1668, 0.8352, 0.6061], ["Ga", 0.9922, 0.9967, 0.6065], ["Ga", 0.1659, 0.338, 0.6085], ["Ga", 0.3363, 0.6719, 0.6078], ["Ga", 0.3322, 0.1685, 0.6065], ["Ga", 0.4976, 0.5033, 0.6092], ["Ga", 0.6681, 0.8336, 0.6088], ["Ga", 0.4977, 0.999, 0.6094], ["Ga", 0.6609, 0.3358, 0.6078], ["Ga", 0.8309, 0.6639, 0.6094], ["Ga", 0.8349, 0.1708, 0.607], ["N", 0.1747, 0.6752, 0.5921], ["N", 0.3349, 0.0029, 0.5937], ["N", 0.1616, 0.1674, 0.595], ["N", 0.3316, 0.5026, 0.594], ["N", 0.505, 0.8382, 0.5942], ["N", 0.4943, 0.3365, 0.5933], ["N", 0.6661, 0.6661, 0.5948], ["N", 0.8295, 0.0002, 0.5934], ["N", 0.6646, 0.1686, 0.5958], ["N", 0.8313, 0.5002, 0.5942], ["N", 0.9959, 0.8305, 0.5936], ["N", 0.0012, 0.3406, 0.5942], ["Ga", 0.1686, 0.6681, 0.5507], ["Ga", 0.3341, 0.0003, 0.5515], ["Ga", 0.1661, 0.1671, 0.5519], ["Ga", 0.3335, 0.5005, 0.5519], ["Ga", 0.501, 0.8342, 0.5519], ["Ga", 0.4992, 0.3343, 0.5514], ["Ga", 0.6666, 0.6663, 0.5522], ["Ga", 0.8322, 0.9993, 0.5513], ["Ga", 0.6659, 0.1667, 0.5523], ["Ga", 0.8328, 0.5003, 0.5517], ["Ga", 0.999, 0.8322, 0.5515], ["Ga", 0.0007, 0.3345, 0.5517], ["N", 0.0, 0.5, 0.5377], ["N", 0.1667, 0.8333, 0.5377], ["N", 0.0, 0.0, 0.5377], ["N", 0.1667, 0.3333, 0.5377], ["N", 0.3333, 0.6667, 0.5377], ["N", 0.3333, 0.1667, 0.5377], ["N", 0.5, 0.5, 0.5377], ["N", 0.6667, 0.8333, 0.5377], ["N", 0.5, 0.0, 0.5377], ["N", 0.6667, 0.3333, 0.5377], ["N", 0.8333, 0.6667, 0.5377], ["N", 0.8333, 0.1667, 0.5377], ["Ga", 0.0, 0.5, 0.4953], ["Ga", 0.1667, 0.8333, 0.4953], ["Ga", 0.0, 0.0, 0.4953], ["Ga", 0.1667, 0.3333, 0.4953], ["Ga", 0.3333, 0.6667, 0.4953], ["Ga", 0.3333, 0.1667, 0.4953], ["Ga", 0.5, 0.5, 0.4953], ["Ga", 0.6667, 0.8333, 0.4953], ["Ga", 0.5, 0.0, 0.4953], ["Ga", 0.6667, 0.3333, 0.4953], ["Ga", 0.8333, 0.6667, 0.4953], ["Ga", 0.8333, 0.1667, 0.4953], ["N", 0.1667, 0.6667, 0.4815], ["N", 0.3333, 1.0, 0.4815], ["N", 0.1667, 0.1667, 0.4815], ["N", 0.3333, 0.5, 0.4815], ["N", 0.5, 0.8333, 0.4815], ["N", 0.5, 0.3333, 0.4815], ["N", 0.6667, 0.6667, 0.4815], ["N", 0.8333, 1.0, 0.4815], ["N", 0.6667, 0.1667, 0.4815], ["N", 0.8333, 0.5, 0.4815], ["N", 0.0, 0.8333, 0.4815], ["N", 1.0, 0.3333, 0.4815], ["Ga", 0.1667, 0.6667, 0.4391], ["Ga", 0.3333, 1.0, 0.4391], ["Ga", 0.1667, 0.1667, 0.4391], ["Ga", 0.3333, 0.5, 0.4391], ["Ga", 0.5, 0.8333, 0.4391], ["Ga", 0.5, 0.3333, 0.4391], ["Ga", 0.6667, 0.6667, 0.4391], ["Ga", 0.8333, 1.0, 0.4391], ["Ga", 0.6667, 0.1667, 0.4391], ["Ga", 0.8333, 0.5, 0.4391], ["Ga", 0.0, 0.8333, 0.4391], ["Ga", 1.0, 0.3333, 0.4391], ["N", 0.0, 0.5, 0.4252], ["N", 0.1667, 0.8333, 0.4252], ["N", 0.0, 0.0, 0.4252], ["N", 0.1667, 0.3333, 0.4252], ["N", 0.3333, 0.6667, 0.4252], ["N", 0.3333, 0.1667, 0.4252], ["N", 0.5, 0.5, 0.4252], ["N", 0.6667, 0.8333, 0.4252], ["N", 0.5, 0.0, 0.4252], ["N", 0.6667, 0.3333, 0.4252], ["N", 0.8333, 0.6667, 0.4252], ["N", 0.8333, 0.1667, 0.4252], ["Ga", 0.0, 0.5, 0.3828], ["Ga", 0.1667, 0.8333, 0.3828], ["Ga", 0.0, 0.0, 0.3828], ["Ga", 0.1667, 0.3333, 0.3828], ["Ga", 0.3333, 0.6667, 0.3828], ["Ga", 0.3333, 0.1667, 0.3828], ["Ga", 0.5, 0.5, 0.3828], ["Ga", 0.6667, 0.8333, 0.3828], ["Ga", 0.5, 0.0, 0.3828], ["Ga", 0.6667, 0.3333, 0.3828], ["Ga", 0.8333, 0.6667, 0.3828], ["Ga", 0.8333, 0.1667, 0.3828], ["N", 0.1667, 0.6667, 0.3689], ["N", 0.3333, 1.0, 0.3689], ["N", 0.1667, 0.1667, 0.3689], ["N", 0.3333, 0.5, 0.3689], ["N", 0.5, 0.8333, 0.3689], ["N", 0.5, 0.3333, 0.3689], ["N", 0.6667, 0.6667, 0.3689], ["N", 0.8333, 1.0, 0.3689], ["N", 0.6667, 0.1667, 0.3689], ["N", 0.8333, 0.5, 0.3689], ["N", 0.0, 0.8333, 0.3689], ["N", 1.0, 0.3333, 0.3689], ["H", 0.3333, 1.0, 0.3468], ["H", 0.1667, 0.1667, 0.3468], ["H", 0.3333, 0.5, 0.3468], ["H", 0.5, 0.8333, 0.3468], ["H", 0.6667, 0.6667, 0.3468], ["H", 0.6667, 0.1667, 0.3468], ["H", 0.8333, 0.5, 0.3468], ["H", 0.0, 0.8333, 0.3468], ["H", 1.0, 0.3333, 0.3468], ["Ga", 0.0026, 0.5006, 1.0], ["Ga", 0.1731, 0.8379, 0.0002], ["Ga", 0.005, 0.0045, 0.0], ["Ga", 0.1647, 0.3322, 0.9988], ["Ga", 0.3352, 0.67, 0.9992], ["Ga", 0.3371, 0.1747, 0.9999], ["Ga", 0.5044, 0.5036, 0.0009], ["Ga", 0.6697, 0.8339, 0.0031], ["Ga", 0.5049, 0.0032, 0.0017], ["Ga", 0.6665, 0.3362, 0.0033], ["Ga", 0.8395, 0.6699, 0.0007], ["Ga", 0.8347, 0.1677, 0.0014], ["N", 0.1673, 0.6686, 0.0135], ["N", 0.3378, 0.006, 0.0134], ["N", 0.1684, 0.1699, 0.0141], ["N", 0.3323, 0.5012, 0.0123], ["N", 0.5012, 0.8338, 0.0148], ["N", 0.5006, 0.3363, 0.0157], ["N", 0.6734, 0.6691, 0.0146], ["N", 0.8388, 0.0036, 0.0145], ["N", 0.6696, 0.1693, 0.0147], ["N", 0.8381, 0.5033, 0.0144], ["N", 0.0056, 0.8376, 0.0138], ["N", 0.0013, 0.3344, 0.0141], ["Ga", 0.1666, 0.6668, 0.056], ["Ga", 0.3337, 0.0012, 0.0562], ["Ga", 0.167, 0.1673, 0.0561], ["Ga", 0.3327, 0.4999, 0.0555], ["Ga", 0.4994, 0.8328, 0.0568], ["Ga", 0.4994, 0.3334, 0.0571], ["Ga", 0.6677, 0.6664, 0.0568], ["Ga", 0.8349, 0.0009, 0.0567], ["Ga", 0.6672, 0.1668, 0.057], ["Ga", 0.8347, 0.501, 0.0566], ["Ga", 0.0008, 0.8341, 0.0562], ["Ga", 0.0007, 0.3337, 0.0563], ["N", 0.0, 0.5, 0.0701], ["N", 0.1667, 0.8333, 0.0701], ["N", 0.0, 0.0, 0.0701], ["N", 0.1667, 0.3333, 0.0701], ["N", 0.3333, 0.6667, 0.0701], ["N", 0.3333, 0.1667, 0.0701], ["N", 0.5, 0.5, 0.0701], ["N", 0.6667, 0.8333, 0.0701], ["N", 0.5, 0.0, 0.0701], ["N", 0.6667, 0.3333, 0.0701], ["N", 0.8333, 0.6667, 0.0701], ["N", 0.8333, 0.1667, 0.0701], ["Ga", 0.0, 0.5, 0.1125], ["Ga", 0.1667, 0.8333, 0.1125], ["Ga", 0.0, 0.0, 0.1125], ["Ga", 0.1667, 0.3333, 0.1125], ["Ga", 0.3333, 0.6667, 0.1125], ["Ga", 0.3333, 0.1667, 0.1125], ["Ga", 0.5, 0.5, 0.1125], ["Ga", 0.6667, 0.8333, 0.1125], ["Ga", 0.5, 0.0, 0.1125], ["Ga", 0.6667, 0.3333, 0.1125], ["Ga", 0.8333, 0.6667, 0.1125], ["Ga", 0.8333, 0.1667, 0.1125], ["N", 0.1667, 0.6667, 0.1264], ["N", 0.3333, 1.0, 0.1264], ["N", 0.1667, 0.1667, 0.1264], ["N", 0.3333, 0.5, 0.1264], ["N", 0.5, 0.8333, 0.1264], ["N", 0.5, 0.3333, 0.1264], ["N", 0.6667, 0.6667, 0.1264], ["N", 0.8333, 1.0, 0.1264], ["N", 0.6667, 0.1667, 0.1264], ["N", 0.8333, 0.5, 0.1264], ["N", 0.0, 0.8333, 0.1264], ["N", 1.0, 0.3333, 0.1264], ["Ga", 0.1667, 0.6667, 0.1688], ["Ga", 0.3333, 1.0, 0.1688], ["Ga", 0.1667, 0.1667, 0.1688], ["Ga", 0.3333, 0.5, 0.1688], ["Ga", 0.5, 0.8333, 0.1688], ["Ga", 0.5, 0.3333, 0.1688], ["Ga", 0.6667, 0.6667, 0.1688], ["Ga", 0.8333, 1.0, 0.1688], ["Ga", 0.6667, 0.1667, 0.1688], ["Ga", 0.8333, 0.5, 0.1688], ["Ga", 0.0, 0.8333, 0.1688], ["Ga", 1.0, 0.3333, 0.1688], ["N", 0.0, 0.5, 0.1827], ["N", 0.1667, 0.8333, 0.1827], ["N", 0.0, 0.0, 0.1827], ["N", 0.1667, 0.3333, 0.1827], ["N", 0.3333, 0.6667, 0.1827], ["N", 0.3333, 0.1667, 0.1827], ["N", 0.5, 0.5, 0.1827], ["N", 0.6667, 0.8333, 0.1827], ["N", 0.5, 0.0, 0.1827], ["N", 0.6667, 0.3333, 0.1827], ["N", 0.8333, 0.6667, 0.1827], ["N", 0.8333, 0.1667, 0.1827], ["Ga", 0.0, 0.5, 0.2251], ["Ga", 0.1667, 0.8333, 0.2251], ["Ga", 0.0, 0.0, 0.2251], ["Ga", 0.1667, 0.3333, 0.2251], ["Ga", 0.3333, 0.6667, 0.2251], ["Ga", 0.3333, 0.1667, 0.2251], ["Ga", 0.5, 0.5, 0.2251], ["Ga", 0.6667, 0.8333, 0.2251], ["Ga", 0.5, 0.0, 0.2251], ["Ga", 0.6667, 0.3333, 0.2251], ["Ga", 0.8333, 0.6667, 0.2251], ["Ga", 0.8333, 0.1667, 0.2251], ["N", 0.1667, 0.6667, 0.2389], ["N", 0.3333, 1.0, 0.2389], ["N", 0.1667, 0.1667, 0.2389], ["N", 0.3333, 0.5, 0.2389], ["N", 0.5, 0.8333, 0.2389], ["N", 0.5, 0.3333, 0.2389], ["N", 0.6667, 0.6667, 0.2389], ["N", 0.8333, 1.0, 0.2389], ["N", 0.6667, 0.1667, 0.2389], ["N", 0.8333, 0.5, 0.2389], ["N", 0.0, 0.8333, 0.2389], ["N", 1.0, 0.3333, 0.2389], ["H", 0.3333, 1.0, 0.261], ["H", 0.1667, 0.1667, 0.261], ["H", 0.3333, 0.5, 0.261], ["H", 0.5, 0.8333, 0.261], ["H", 0.6667, 0.6667, 0.261], ["H", 0.6667, 0.1667, 0.261], ["H", 0.8333, 0.5, 0.261], ["H", 0.0, 0.8333, 0.261], ["H", 1.0, 0.3333, 0.261], ["O", 0.5246, 0.8674, 0.918], ["O", 0.3305, 0.417, 0.7988], ["N", 0.2866, 0.3712, 0.8546], ["O", 0.1172, 0.5508, 0.6911], ["O", 0.795, 0.2885, 0.8163], ["O", 0.8485, 0.3706, 0.6589], ["Al", 0.0661, 0.1065, 0.7657], ["O", 0.5308, 0.8936, 0.7927], ["N", 0.684, 0.4659, 0.9141], ["O", 0.4716, 0.2164, 0.9052], ["Ti", 0.2686, 0.4256, 0.7598], ["N", 0.0772, 0.3435, 0.7848], ["N", 0.2185, 0.2519, 0.7467], ["O", 0.1624, 0.8506, 0.6463], ["O", 0.1527, 0.8416, 0.8535], ["O", 0.6843, 0.852, 0.9637], ["O", 0.8397, 0.9512, 0.6962], ["Ti", 0.6825, 0.974, 0.9411], ["O", 0.6589, 0.3588, 0.9641], ["Al", 0.4865, 0.2651, 0.6712], ["N", 0.0096, 0.2676, 0.901], ["N", 0.5989, 0.4539, 0.8063], ["O", 0.0655, 0.5758, 0.6431], ["O", 0.6761, 0.678, 0.6947], ["Ti", 0.0281, 0.8478, 0.943], ["O", 0.4563, 0.7873, 0.8596], ["N", 0.4831, 0.8102, 0.705], ["Ti", 0.6446, 0.2296, 0.7219], ["O", 0.9922, 0.9375, 0.7474], ["Ti", 0.2819, 0.6674, 0.7136], ["O", 0.9031, 0.5732, 0.6989], ["Al", 0.5783, 0.428, 0.7675], ["O", 0.4428, 0.1216, 0.6962], ["N", 0.3466, 0.3689, 0.9159], ["Ti", 0.429, 0.0819, 0.7671], ["Ti", 0.9733, 0.3052, 0.7382], ["O", 0.9977, 0.8226, 0.6887], ["N", 0.5098, 0.2588, 0.7495], ["O", 0.1588, 0.4722, 0.7372], ["O", 0.56, 0.6837, 0.8187], ["Ti", 0.0169, 0.394, 0.6665], ["O", 0.0531, 0.7214, 0.7457], ["O", 0.685, 0.8185, 0.6495], ["O", 0.0349, 0.3294, 0.8412], ["O", 0.8048, 0.9898, 0.9123], ["O", 0.9662, 0.5276, 0.7768], ["Ti", 0.119, 0.8945, 0.7221], ["O", 0.9842, 0.4682, 0.9598], ["Ti", 0.654, 0.293, 0.8965], ["Ti", 0.3094, 0.0013, 0.8285], ["Al", 0.8312, 0.8064, 0.67], ["N", 0.9707, 0.2602, 0.6987], ["O", 0.3845, 0.7054, 0.6468], ["Al", 0.8499, 0.9515, 0.7339], ["O", 0.6836, 0.819, 0.7474], ["O", 0.8879, 0.6773, 0.9603], ["Ti", 0.5069, 0.7036, 0.671], ["N", 0.1746, 0.1057, 0.9057], ["Ti", 0.9606, 0.3084, 0.9385], ["O", 0.3402, 0.2209, 0.9614], ["Ti", 0.1607, 0.2885, 0.8175], ["Ti", 0.4807, 0.9275, 0.8831], ["Ti", 0.4556, 0.9613, 0.6873], ["Ti", 0.9795, 0.4135, 0.8047], ["Ti", 0.3237, 0.1982, 0.7228], ["O", 0.4262, 0.1391, 0.8046], ["O", 0.0336, 0.0022, 0.9598], ["Al", 0.3256, 0.4202, 0.6707], ["O", 0.1455, 0.5665, 0.8774], ["Ti", 0.4997, 0.3855, 0.9369], ["O", 0.3608, 0.5543, 0.6957], ["Ti", 0.8277, 0.1048, 0.6807], ["Ti", 0.6415, 0.6447, 0.732], ["Ti", 0.1614, 0.7072, 0.7768], ["Ti", 0.7103, 0.4764, 0.8379], ["Ti", 0.5155, 0.862, 0.751], ["O", 0.6193, 0.3628, 0.6452], ["N", 0.2399, 0.8179, 0.6996], ["O", 0.0079, 0.8218, 0.9055], ["O", 0.118, 0.2951, 0.9588], ["Ti", 0.0942, 0.9726, 0.8774], ["O", 0.8211, 0.3409, 0.9199], ["O", 0.141, 0.6066, 0.8161], ["O", 0.7387, 0.5625, 0.7486], ["N", 0.6827, 0.1238, 0.8827], ["Ti", 0.3296, 0.2524, 0.8853], ["O", 0.4844, 0.9857, 0.6496], ["Al", 0.8954, 0.5444, 0.7387], ["O", 0.2606, 0.0995, 0.8535], ["O", 0.6696, 0.1031, 0.6944], ["Ti", 0.0916, 0.6561, 0.8507], ["O", 0.5281, 0.5188, 0.9621], ["O", 0.6427, 0.3644, 0.6969], ["O", 0.6396, 0.3049, 0.8566], ["O", 0.8229, 0.1557, 0.96], ["O", 0.2658, 0.0219, 0.7471], ["O", 0.4717, 0.0141, 0.8453], ["O", 0.1918, 0.8572, 0.9586], ["O", 0.1723, 0.3651, 0.6495], ["Ti", 0.6683, 0.1514, 0.8421], ["O", 0.2347, 0.8723, 0.7963], ["Ti", 0.145, 0.4008, 0.8738], ["O", 0.3222, 0.1581, 0.6472], ["Ti", 0.865, 0.0958, 0.881], ["N", 0.8262, 0.3429, 0.7374], ["O", 0.1061, 0.1183, 0.8027], ["O", 0.9054, 0.5709, 0.8447], ["O", 0.9125, 0.1135, 0.752], ["O", 0.6011, 0.5228, 0.8582], ["Ti", 0.3634, 0.8554, 0.941], ["Al", 0.2026, 0.2147, 0.9389], ["Al", 0.7718, 0.4741, 0.6704], ["O", 0.8265, 0.6488, 0.6502], ["O", 0.5168, 0.9968, 0.9613], ["O", 0.4741, 0.5209, 0.6488], ["O", 0.9792, 0.9638, 0.6469], ["O", 0.7293, 0.0134, 0.8396], ["N", 0.3189, 0.7256, 0.755], ["N", 0.1757, 0.0655, 0.7003], ["Ti", 0.8053, 0.4806, 0.9418], ["O", 0.4814, 0.5106, 0.7507], ["O", 0.326, 0.8923, 0.903], ["Ti", 0.4777, 0.5011, 0.8284], ["O", 0.3236, 0.7016, 0.9602], ["Ti", 0.075, 0.6915, 0.6754], ["N", 0.5424, 0.0356, 0.7443], ["Ti", 0.1485, 0.0001, 0.663], ["Ti", 0.5706, 0.8472, 0.8267], ["O", 0.8861, 0.1673, 0.6447], ["O", 0.3861, 0.3269, 0.6913], ["O", 0.9637, 0.0176, 0.865]]}, "structure_after_r2scan": {"lattice_angstrom": [[9.567, 5.524, 0.0], [-9.567, 5.524, 0.0], [0.0, 0.0, 46.156]], "sites_fractional": [["Ga", 0.0027, 0.5102, 0.606], ["Ga", 0.1647, 0.833, 0.6064], ["Ga", 0.9908, 0.9949, 0.6068], ["Ga", 0.1646, 0.3364, 0.6085], ["Ga", 0.3348, 0.6702, 0.6078], ["Ga", 0.3304, 0.1662, 0.6067], ["Ga", 0.4957, 0.5009, 0.6093], ["Ga", 0.6661, 0.8313, 0.6089], ["Ga", 0.4956, 0.9969, 0.6094], ["Ga", 0.6589, 0.3335, 0.6082], ["Ga", 0.8288, 0.6617, 0.6096], ["Ga", 0.8324, 0.168, 0.607], ["N", 0.1729, 0.6734, 0.5922], ["N", 0.3327, 0.0006, 0.5937], ["N", 0.1601, 0.1656, 0.595], ["N", 0.33, 0.501, 0.594], ["N", 0.5035, 0.8365, 0.5942], ["N", 0.4928, 0.3344, 0.5933], ["N", 0.6644, 0.6641, 0.5947], ["N", 0.8282, 0.9982, 0.5934], ["N", 0.6629, 0.1669, 0.5956], ["N", 0.8292, 0.498, 0.5943], ["N", 0.9941, 0.8287, 0.5936], ["N", 0.9994, 0.3381, 0.5944], ["Ga", 0.1685, 0.6681, 0.5509], ["Ga", 0.3338, 1.0, 0.5516], ["Ga", 0.1658, 0.1669, 0.552], ["Ga", 0.3333, 0.5003, 0.552], ["Ga", 0.501, 0.8341, 0.5521], ["Ga", 0.4989, 0.3342, 0.5516], ["Ga", 0.6664, 0.6661, 0.5524], ["Ga", 0.8321, 0.9989, 0.5515], ["Ga", 0.6656, 0.1665, 0.5524], ["Ga", 0.8324, 0.5001, 0.5519], ["Ga", 0.9987, 0.8319, 0.5517], ["Ga", 0.0006, 0.3342, 0.5518], ["N", 0.0, 0.5, 0.5377], ["N", 0.1667, 0.8333, 0.5377], ["N", 0.0, 0.0, 0.5377], ["N", 0.1667, 0.3333, 0.5377], ["N", 0.3333, 0.6667, 0.5377], ["N", 0.3333, 0.1667, 0.5377], ["N", 0.5, 0.5, 0.5377], ["N", 0.6667, 0.8333, 0.5377], ["N", 0.5, 0.0, 0.5377], ["N", 0.6667, 0.3333, 0.5377], ["N", 0.8333, 0.6667, 0.5377], ["N", 0.8333, 0.1667, 0.5377], ["Ga", 0.0, 0.5, 0.4953], ["Ga", 0.1667, 0.8333, 0.4953], ["Ga", 0.0, 0.0, 0.4953], ["Ga", 0.1667, 0.3333, 0.4953], ["Ga", 0.3333, 0.6667, 0.4953], ["Ga", 0.3333, 0.1667, 0.4953], ["Ga", 0.5, 0.5, 0.4953], ["Ga", 0.6667, 0.8333, 0.4953], ["Ga", 0.5, 0.0, 0.4953], ["Ga", 0.6667, 0.3333, 0.4953], ["Ga", 0.8333, 0.6667, 0.4953], ["Ga", 0.8333, 0.1667, 0.4953], ["N", 0.1667, 0.6667, 0.4815], ["N", 0.3333, 1.0, 0.4815], ["N", 0.1667, 0.1667, 0.4815], ["N", 0.3333, 0.5, 0.4815], ["N", 0.5, 0.8333, 0.4815], ["N", 0.5, 0.3333, 0.4815], ["N", 0.6667, 0.6667, 0.4815], ["N", 0.8333, 1.0, 0.4815], ["N", 0.6667, 0.1667, 0.4815], ["N", 0.8333, 0.5, 0.4815], ["N", 0.0, 0.8333, 0.4815], ["N", 1.0, 0.3333, 0.4815], ["Ga", 0.1667, 0.6667, 0.4391], ["Ga", 0.3333, 1.0, 0.4391], ["Ga", 0.1667, 0.1667, 0.4391], ["Ga", 0.3333, 0.5, 0.4391], ["Ga", 0.5, 0.8333, 0.4391], ["Ga", 0.5, 0.3333, 0.4391], ["Ga", 0.6667, 0.6667, 0.4391], ["Ga", 0.8333, 1.0, 0.4391], ["Ga", 0.6667, 0.1667, 0.4391], ["Ga", 0.8333, 0.5, 0.4391], ["Ga", 0.0, 0.8333, 0.4391], ["Ga", 1.0, 0.3333, 0.4391], ["N", 0.0, 0.5, 0.4252], ["N", 0.1667, 0.8333, 0.4252], ["N", 0.0, 0.0, 0.4252], ["N", 0.1667, 0.3333, 0.4252], ["N", 0.3333, 0.6667, 0.4252], ["N", 0.3333, 0.1667, 0.4252], ["N", 0.5, 0.5, 0.4252], ["N", 0.6667, 0.8333, 0.4252], ["N", 0.5, 0.0, 0.4252], ["N", 0.6667, 0.3333, 0.4252], ["N", 0.8333, 0.6667, 0.4252], ["N", 0.8333, 0.1667, 0.4252], ["Ga", 0.0, 0.5, 0.3828], ["Ga", 0.1667, 0.8333, 0.3828], ["Ga", 0.0, 0.0, 0.3828], ["Ga", 0.1667, 0.3333, 0.3828], ["Ga", 0.3333, 0.6667, 0.3828], ["Ga", 0.3333, 0.1667, 0.3828], ["Ga", 0.5, 0.5, 0.3828], ["Ga", 0.6667, 0.8333, 0.3828], ["Ga", 0.5, 0.0, 0.3828], ["Ga", 0.6667, 0.3333, 0.3828], ["Ga", 0.8333, 0.6667, 0.3828], ["Ga", 0.8333, 0.1667, 0.3828], ["N", 0.1667, 0.6667, 0.3689], ["N", 0.3333, 1.0, 0.3689], ["N", 0.1667, 0.1667, 0.3689], ["N", 0.3333, 0.5, 0.3689], ["N", 0.5, 0.8333, 0.3689], ["N", 0.5, 0.3333, 0.3689], ["N", 0.6667, 0.6667, 0.3689], ["N", 0.8333, 1.0, 0.3689], ["N", 0.6667, 0.1667, 0.3689], ["N", 0.8333, 0.5, 0.3689], ["N", 0.0, 0.8333, 0.3689], ["N", 1.0, 0.3333, 0.3689], ["H", 0.3333, 1.0, 0.3468], ["H", 0.1667, 0.1667, 0.3468], ["H", 0.3333, 0.5, 0.3468], ["H", 0.5, 0.8333, 0.3468], ["H", 0.6667, 0.6667, 0.3468], ["H", 0.6667, 0.1667, 0.3468], ["H", 0.8333, 0.5, 0.3468], ["H", 0.0, 0.8333, 0.3468], ["H", 1.0, 0.3333, 0.3468], ["Ga", 0.0024, 0.4973, 0.9991], ["Ga", 0.173, 0.8347, 0.9996], ["Ga", 0.0063, 0.0028, 0.9995], ["Ga", 0.1641, 0.3292, 0.9982], ["Ga", 0.3348, 0.6667, 0.9989], ["Ga", 0.3374, 0.1721, 0.9998], ["Ga", 0.504, 0.501, 0.0001], ["Ga", 0.6697, 0.8313, 0.0028], ["Ga", 0.5044, 0.0001, 0.0008], ["Ga", 0.6659, 0.3334, 0.0028], ["Ga", 0.8393, 0.6671, 0.9999], ["Ga", 0.8342, 0.1645, 0.0006], ["N", 0.167, 0.6657, 0.0132], ["N", 0.3377, 0.003, 0.0131], ["N", 0.1691, 0.1681, 0.0141], ["N", 0.3321, 0.4983, 0.0121], ["N", 0.5011, 0.8314, 0.0145], ["N", 0.5008, 0.3345, 0.0155], ["N", 0.6732, 0.6663, 0.0143], ["N", 0.8394, 0.0012, 0.0141], ["N", 0.6692, 0.1663, 0.0142], ["N", 0.8379, 0.5007, 0.014], ["N", 0.0055, 0.8352, 0.0133], ["N", 0.0007, 0.3313, 0.0138], ["Ga", 0.1665, 0.6664, 0.0558], ["Ga", 0.3338, 0.0009, 0.0559], ["Ga", 0.167, 0.1673, 0.056], ["Ga", 0.3326, 0.4995, 0.0553], ["Ga", 0.4994, 0.8327, 0.0565], ["Ga", 0.4994, 0.3334, 0.0568], ["Ga", 0.6677, 0.666, 0.0565], ["Ga", 0.8351, 0.0008, 0.0564], ["Ga", 0.667, 0.1664, 0.0566], ["Ga", 0.8347, 0.5008, 0.0562], ["Ga", 0.0007, 0.8338, 0.0559], ["Ga", 0.0006, 0.3333, 0.056], ["N", 0.0, 0.5, 0.0701], ["N", 0.1667, 0.8333, 0.0701], ["N", 0.0, 0.0, 0.0701], ["N", 0.1667, 0.3333, 0.0701], ["N", 0.3333, 0.6667, 0.0701], ["N", 0.3333, 0.1667, 0.0701], ["N", 0.5, 0.5, 0.0701], ["N", 0.6667, 0.8333, 0.0701], ["N", 0.5, 0.0, 0.0701], ["N", 0.6667, 0.3333, 0.0701], ["N", 0.8333, 0.6667, 0.0701], ["N", 0.8333, 0.1667, 0.0701], ["Ga", 0.0, 0.5, 0.1125], ["Ga", 0.1667, 0.8333, 0.1125], ["Ga", 0.0, 0.0, 0.1125], ["Ga", 0.1667, 0.3333, 0.1125], ["Ga", 0.3333, 0.6667, 0.1125], ["Ga", 0.3333, 0.1667, 0.1125], ["Ga", 0.5, 0.5, 0.1125], ["Ga", 0.6667, 0.8333, 0.1125], ["Ga", 0.5, 0.0, 0.1125], ["Ga", 0.6667, 0.3333, 0.1125], ["Ga", 0.8333, 0.6667, 0.1125], ["Ga", 0.8333, 0.1667, 0.1125], ["N", 0.1667, 0.6667, 0.1264], ["N", 0.3333, 1.0, 0.1264], ["N", 0.1667, 0.1667, 0.1264], ["N", 0.3333, 0.5, 0.1264], ["N", 0.5, 0.8333, 0.1264], ["N", 0.5, 0.3333, 0.1264], ["N", 0.6667, 0.6667, 0.1264], ["N", 0.8333, 1.0, 0.1264], ["N", 0.6667, 0.1667, 0.1264], ["N", 0.8333, 0.5, 0.1264], ["N", 0.0, 0.8333, 0.1264], ["N", 1.0, 0.3333, 0.1264], ["Ga", 0.1667, 0.6667, 0.1688], ["Ga", 0.3333, 1.0, 0.1688], ["Ga", 0.1667, 0.1667, 0.1688], ["Ga", 0.3333, 0.5, 0.1688], ["Ga", 0.5, 0.8333, 0.1688], ["Ga", 0.5, 0.3333, 0.1688], ["Ga", 0.6667, 0.6667, 0.1688], ["Ga", 0.8333, 1.0, 0.1688], ["Ga", 0.6667, 0.1667, 0.1688], ["Ga", 0.8333, 0.5, 0.1688], ["Ga", 0.0, 0.8333, 0.1688], ["Ga", 1.0, 0.3333, 0.1688], ["N", 0.0, 0.5, 0.1827], ["N", 0.1667, 0.8333, 0.1827], ["N", 0.0, 0.0, 0.1827], ["N", 0.1667, 0.3333, 0.1827], ["N", 0.3333, 0.6667, 0.1827], ["N", 0.3333, 0.1667, 0.1827], ["N", 0.5, 0.5, 0.1827], ["N", 0.6667, 0.8333, 0.1827], ["N", 0.5, 0.0, 0.1827], ["N", 0.6667, 0.3333, 0.1827], ["N", 0.8333, 0.6667, 0.1827], ["N", 0.8333, 0.1667, 0.1827], ["Ga", 0.0, 0.5, 0.2251], ["Ga", 0.1667, 0.8333, 0.2251], ["Ga", 0.0, 0.0, 0.2251], ["Ga", 0.1667, 0.3333, 0.2251], ["Ga", 0.3333, 0.6667, 0.2251], ["Ga", 0.3333, 0.1667, 0.2251], ["Ga", 0.5, 0.5, 0.2251], ["Ga", 0.6667, 0.8333, 0.2251], ["Ga", 0.5, 0.0, 0.2251], ["Ga", 0.6667, 0.3333, 0.2251], ["Ga", 0.8333, 0.6667, 0.2251], ["Ga", 0.8333, 0.1667, 0.2251], ["N", 0.1667, 0.6667, 0.2389], ["N", 0.3333, 1.0, 0.2389], ["N", 0.1667, 0.1667, 0.2389], ["N", 0.3333, 0.5, 0.2389], ["N", 0.5, 0.8333, 0.2389], ["N", 0.5, 0.3333, 0.2389], ["N", 0.6667, 0.6667, 0.2389], ["N", 0.8333, 1.0, 0.2389], ["N", 0.6667, 0.1667, 0.2389], ["N", 0.8333, 0.5, 0.2389], ["N", 0.0, 0.8333, 0.2389], ["N", 1.0, 0.3333, 0.2389], ["H", 0.3333, 1.0, 0.261], ["H", 0.1667, 0.1667, 0.261], ["H", 0.3333, 0.5, 0.261], ["H", 0.5, 0.8333, 0.261], ["H", 0.6667, 0.6667, 0.261], ["H", 0.6667, 0.1667, 0.261], ["H", 0.8333, 0.5, 0.261], ["H", 0.0, 0.8333, 0.261], ["H", 1.0, 0.3333, 0.261], ["O", 0.5221, 0.852, 0.9181], ["O", 0.3258, 0.4101, 0.7994], ["N", 0.2808, 0.3527, 0.8549], ["O", 0.1117, 0.5429, 0.6911], ["O", 0.7906, 0.2649, 0.8153], ["O", 0.8434, 0.3639, 0.6585], ["Al", 0.0548, 0.1006, 0.766], ["O", 0.5288, 0.8725, 0.7933], ["N", 0.6801, 0.4549, 0.9133], ["O", 0.4675, 0.2043, 0.9051], ["Ti", 0.2571, 0.4162, 0.7604], ["N", 0.073, 0.3351, 0.7849], ["N", 0.2082, 0.2435, 0.7468], ["O", 0.1551, 0.8444, 0.6463], ["O", 0.1462, 0.8245, 0.8525], ["O", 0.6847, 0.844, 0.9635], ["O", 0.8329, 0.9453, 0.6962], ["Ti", 0.6816, 0.964, 0.9404], ["O", 0.6549, 0.3489, 0.9636], ["Al", 0.4808, 0.2569, 0.6717], ["N", 0.0023, 0.252, 0.9007], ["N", 0.5931, 0.4369, 0.807], ["O", 0.0612, 0.5702, 0.6432], ["O", 0.67, 0.6707, 0.6948], ["Ti", 0.0294, 0.8414, 0.9424], ["O", 0.4584, 0.7714, 0.8592], ["N", 0.4775, 0.8042, 0.7047], ["Ti", 0.6358, 0.219, 0.7223], ["O", 0.9813, 0.9303, 0.7476], ["Ti", 0.2759, 0.659, 0.7135], ["O", 0.8967, 0.5654, 0.6992], ["Al", 0.5704, 0.4184, 0.7678], ["O", 0.4343, 0.1121, 0.6964], ["N", 0.3382, 0.3518, 0.916], ["Ti", 0.4183, 0.074, 0.7675], ["Ti", 0.9651, 0.2987, 0.7379], ["O", 0.9905, 0.8156, 0.6889], ["N", 0.4997, 0.2499, 0.7494], ["O", 0.1482, 0.4627, 0.7373], ["O", 0.5691, 0.6702, 0.819], ["Ti", 0.0122, 0.3887, 0.6666], ["O", 0.0485, 0.7134, 0.7457], ["O", 0.681, 0.8128, 0.6494], ["O", 0.035, 0.3243, 0.8412], ["O", 0.8029, 0.9716, 0.9124], ["O", 0.9624, 0.5175, 0.7769], ["Ti", 0.1024, 0.8883, 0.7233], ["O", 0.9824, 0.4612, 0.9594], ["Ti", 0.65, 0.2755, 0.8969], ["Ti", 0.3078, 0.9879, 0.8286], ["Al", 0.8254, 0.8002, 0.6703], ["N", 0.9666, 0.2538, 0.6984], ["O", 0.3824, 0.7019, 0.6467], ["Al", 0.8389, 0.9446, 0.734], ["O", 0.6753, 0.8089, 0.747], ["O", 0.8869, 0.6729, 0.9597], ["Ti", 0.5031, 0.6994, 0.6712], ["N", 0.1678, 0.0862, 0.9062], ["Ti", 0.9588, 0.2988, 0.938], ["O", 0.3388, 0.2103, 0.9611], ["Ti", 0.157, 0.279, 0.8178], ["Ti", 0.4806, 0.9115, 0.8827], ["Ti", 0.4428, 0.9498, 0.6869], ["Ti", 0.9732, 0.4024, 0.8052], ["Ti", 0.3162, 0.1912, 0.7233], ["O", 0.4219, 0.1298, 0.8055], ["O", 0.044, 0.0048, 0.9594], ["Al", 0.322, 0.4144, 0.6708], ["O", 0.1468, 0.5547, 0.8774], ["Ti", 0.4944, 0.3747, 0.9367], ["O", 0.3568, 0.5485, 0.6956], ["Ti", 0.8199, 0.0996, 0.6811], ["Ti", 0.6325, 0.6342, 0.7321], ["Ti", 0.1569, 0.6975, 0.7767], ["Ti", 0.7046, 0.4626, 0.8388], ["Ti", 0.509, 0.8524, 0.7517], ["O", 0.6135, 0.3552, 0.6455], ["N", 0.2356, 0.8095, 0.6986], ["O", 0.0067, 0.804, 0.9054], ["O", 0.1153, 0.2854, 0.9586], ["Ti", 0.09, 0.9557, 0.8771], ["O", 0.8187, 0.3313, 0.9198], ["O", 0.1411, 0.5988, 0.8157], ["O", 0.7311, 0.5536, 0.7488], ["N", 0.6771, 0.1067, 0.8839], ["Ti", 0.3231, 0.2354, 0.8861], ["O", 0.479, 0.9834, 0.6492], ["Al", 0.8888, 0.5373, 0.739], ["O", 0.2558, 0.0831, 0.8541], ["O", 0.6615, 0.0941, 0.6955], ["Ti", 0.0887, 0.6399, 0.8504], ["O", 0.525, 0.5105, 0.9614], ["O", 0.6365, 0.354, 0.697], ["O", 0.6422, 0.2902, 0.8568], ["O", 0.8193, 0.1464, 0.9595], ["O", 0.257, 0.0124, 0.7466], ["O", 0.4717, 0.9992, 0.8448], ["O", 0.1906, 0.8484, 0.9582], ["O", 0.1685, 0.3603, 0.6493], ["Ti", 0.667, 0.1367, 0.8422], ["O", 0.2373, 0.8667, 0.7955], ["Ti", 0.1433, 0.3876, 0.8742], ["O", 0.3162, 0.1516, 0.6471], ["Ti", 0.8601, 0.077, 0.881], ["N", 0.818, 0.3361, 0.737], ["O", 0.0981, 0.1086, 0.8027], ["O", 0.9021, 0.5464, 0.8437], ["O", 0.9021, 0.1063, 0.7519], ["O", 0.5929, 0.5032, 0.8591], ["Ti", 0.3638, 0.8439, 0.9403], ["Al", 0.1907, 0.1894, 0.9401], ["Al", 0.7661, 0.4661, 0.6709], ["O", 0.8207, 0.6429, 0.6503], ["O", 0.5145, 0.988, 0.9606], ["O", 0.4692, 0.5145, 0.6486], ["O", 0.9753, 0.9591, 0.6469], ["O", 0.7304, 0.9995, 0.8408], ["N", 0.3124, 0.7142, 0.7548], ["N", 0.1677, 0.057, 0.7007], ["Ti", 0.8012, 0.4707, 0.9411], ["O", 0.4737, 0.5005, 0.7511], ["O", 0.3247, 0.878, 0.9023], ["Ti", 0.473, 0.4869, 0.8287], ["O", 0.3217, 0.6897, 0.9597], ["Ti", 0.0701, 0.6855, 0.6758], ["N", 0.5338, 0.0262, 0.7463], ["Ti", 0.1439, 0.9951, 0.6634], ["Ti", 0.5756, 0.8318, 0.827], ["O", 0.8756, 0.1581, 0.6449], ["O", 0.3796, 0.3189, 0.6915], ["O", 0.96, 0.9994, 0.8647]]}, "definitions": "The barrier for holes is the channel's valence edge less the insulator's, and that for electrons is the insulator's conduction edge less the channel's. By our own rule, the glass's valence edge passes over one filled level for every 20 anions, which in oxides usually puts it 0.2 to 0.7 eV under the highest, and with nitrogen can put it further. Its conduction edge passes over up to as many empty levels that are spread over fewer than ten atoms.", "run_times": ["r²SCAN and HSE06 on the channel's crystal (4 atoms): 11 s on 16 vCPUs (Intel Xeon).", "melt, quench and vibrations of the glass with PET-MAD, 6 runs (109 atoms): 1,982 to 2,164 s each on 4 vCPUs (AMD EPYC).", "r²SCAN relaxation of the glass in the DFT code, 6 runs (109 atoms): 242 to 637 s each on 16 vCPUs (AMD EPYC).", "levels of the glass in the DFT code, once with HSE06 and twice with dielectric-dependent PBE0, 6 runs (109 atoms): 271 to 1,607 s each on 16 vCPUs (AMD EPYC, Intel Xeon).", "melt and quench of the insulator on the channel with PET-MAD, 10 runs (299 atoms): 1,176 to 2,366 s each on 16 vCPUs (AMD EPYC).", "r²SCAN relaxation of the stack in the DFT code, 10 runs (389 atoms): 447 to 1,039 s each on 16 vCPUs (AMD EPYC, Intel Xeon)."]}